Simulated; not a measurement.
{"step": "SiCl2N(C(CH3)(NCH3))(CH3)* → SiClN(C(CH3)(NCH3))(CH3)* + Cl*", "face": "NiSi(111)", "about": "Part of a network of reactions for the thermal atomic layer deposition of NiSi on itself. The slab was cut from the crystal at rev-vdW-DF2's lattice (a = 5.156, b = 3.364, c = 5.600 Å), and is 8.2 Å thick, with its lowest 57% of atoms held and Ni and Si outermost. In rev-vdW-DF2 it had the lowest surface energy, by only 1 to 3%, of 39 endings of 9 low-index faces that aren't polar, each in its smallest cell, at chemical potentials midway between those of the film's equilibria with its two neighbouring solids. In rev-vdW-DF2's tests of this slab with Cl, CO and an adatom, a finer k-mesh than the energies' moved an energy of adsorption by up to 0.01 eV (0.8%), a wider cell (where the site was the same) by 0.009 eV (0.7%), and more held layers by 0.03 eV (2.3%), where the percentages are of those energies' mean size.", "method": "Plane-wave PAW DFT in our DFT code. rev-vdW-DF2 made the structures and vibrations, from starts that learned potentials proposed, and r²SCAN+rVV10, optB88-vdW and RPBE are single points on those structures. optB88-vdW is close kin to rev-vdW-DF2, so their agreement shows little, and RPBE has no dispersion, so it binds large fragments too weakly. A star marks what is adsorbed. Each fragment is alone in its cell on a clean face, where a film that grows is crowded and rough. Energies are electronic, with no zero-point energy unless they say so. The slab is Ni42Si48, with its lowest 51 atoms held, in a cell of 1.16 nm² by 25 Å, with a dipole correction. Its k-mesh is 2×2 shifted for structures and 3×3 shifted for energies, which are extrapolated from a Gaussian smearing of 0.2 eV. Each energy had a search for lower electronic states. rev-vdW-DF2's also tested for a magnet, and the other methods have spin only where it found one. Wavenumbers are with the slab held still, so by the reduced mass the stretch of a bond to one of its atoms is too low, by up to about half where that atom is much the lighter. Reactants and products are each at their lowest found, and apart, from runs that aren't among those timed here. Atoms count as bonded within 1.22 times the sum of their covalent radii plus 0.1 Å, and hollows of different stacking aren't told apart.", "search": "The learned potential PET-MAD began 18 scans and 40 guesses with the bonds half made, and refined the lowest, which it also tried at 24 other places. Another learned potential climbed from 32 copies of the lowest tops. DFT tried 2 of the lowest paths, and a lower one may exist. Moves between sites and conformers are taken to be faster than the step. One calculator jumped between all these structures, which is the likely cause of any warning on its trajectory's energy.", "known_errors": ["Against 15 barriers of small molecules on Ru, Rh, Ir and NiAl, derived from measurements (three are those of functionals that match molecular beams, one of them RPBE), the mean absolute error was 0.41 eV (46% of the mean size) in rev-vdW-DF2, 0.50 (55%) in r²SCAN+rVV10, 0.35 (39%) in optB88-vdW and 0.16 (18%) in RPBE. On average rev-vdW-DF2 put the 7 from the gas 0.56 eV (77%) too low, the 5 splittings on the surface 0.29 eV (31%) too low and the 3 recombinations 0.28 eV (22%) too high. In rev-vdW-DF2, 29 differences between them of over 0.2 eV (0.87 on average) were 58% off, and 86% had the right sign. So rev-vdW-DF2 missed our pass mark (0.2 eV and 25%, with differences under 50% off and 85% right in sign). RPBE met it. Trends between faces are barely tested. No measured case had a halogen, a precursor or a large ligand, or was on Mo or a silicide.", "A random 162 steps were searched again on PET-MAD alone, about three times as hard and from another seed. In rev-vdW-DF2 its top was over 0.1 eV lower (about 14% of a typical barrier) in 24, and that much higher in 11. Only 10 of the lower ones were converged saddles that lead to the products, and those were at most 0.5 eV lower.", "As a test of the program alone, VASP made r²SCAN+rVV10 single points on the same structures for 1099 steps of smaller fragments without spin. Its barriers differed from our DFT code's by a mean 0.004 eV (0.6% of their mean size), and by at most 0.03."], "outcome": "The top is a saddle that was converged on DFT's forces, with a negative curvature along its mode. DFT relaxations from its two sides gave the structures before and after it. Those could stop at 0.05 eV/Å, so either may be a shelf and no true minimum.", "top_above_the_reactants_eV": {"rev-vdW-DF2": 0.52, "r²SCAN+rVV10": 0.6, "optB88-vdW": 0.5, "RPBE": 0.14, "range": "0.46 eV, 105% of their mean size (0.10 eV without RPBE)"}, "reaction_energy_eV": {"rev-vdW-DF2": -0.22, "r²SCAN+rVV10": -0.27, "optB88-vdW": -0.22, "RPBE": -0.37, "range": "0.15 eV, 56% of their mean size (0.05 eV without RPBE)", "signs": "agree"}, "rates": {"about": "By transition-state theory, at kT/h over the highest in free energy of the top and the two sides, with no tunnelling, diffusion or count of equivalent paths. Where two fragments meet, a constant is per site, and is to be multiplied by both coverages. The adsorbate's atoms vibrate harmonically on a rigid slab, with imaginary modes and those under 50 cm⁻¹ raised to that, which understates the entropy of what is loosely bound.", "°C": [200, 300, 400], "forward": {"rev-vdW-DF2_zero_point_change_to_the_top_eV": -0.01, "rev-vdW-DF2_prefactor_over_the_top_at_300_°C_per_s": "1.7e+14", "log10_rate_constant_per_s": {"rev-vdW-DF2": [8.6, 9.7, 10.4], "r²SCAN+rVV10": [7.8, 9.0, 9.8], "optB88-vdW": [8.8, 9.8, 10.6], "RPBE": [12.7, 13.1, 13.1], "range": [4.9, 4.1, 3.3], "range_without_RPBE": [1.0, 0.8, 0.8]}}, "backward": {"rev-vdW-DF2_zero_point_change_to_the_top_eV": 0.03, "rev-vdW-DF2_prefactor_over_the_top_at_300_°C_per_s": "7.2e+13", "log10_rate_constant_per_s": {"rev-vdW-DF2": [5.5, 7.0, 8.1], "r²SCAN+rVV10": [4.2, 5.9, 7.1], "optB88-vdW": [5.8, 7.2, 8.2], "RPBE": [8.0, 9.1, 9.7], "range": [3.8, 3.2, 2.6], "range_without_RPBE": [1.6, 1.3, 1.1]}}}, "in_rev-vdW-DF2": {"apart": {"SiCl2N(C(CH3)(NCH3))(CH3)*": "N to 1 Si (×2); C to 1 Si; Si to 1 Ni and 1 Si", "SiClN(C(CH3)(NCH3))(CH3)*": "N to 1 Si (×2); C to 1 Si; Si to 3 Si", "Cl*": "Cl to 1 Si"}, "along_the_path": {"before": {"eV_against_the_top_on_the_structures_mesh": -0.44, "parting_Si16–Cl18_Å": 2.12, "bonded": "N to 1 Si; Si to 1 Ni"}, "top": {"eV_against_the_top_on_the_structures_mesh": 0.0, "parting_Si16–Cl18_Å": 2.72, "bonded": "N to 1 Si; Si to 1 Ni and 1 Si; Cl to 1 Si"}, "after": {"eV_against_the_top_on_the_structures_mesh": -0.16, "parting_Si16–Cl18_Å": 3.87, "bonded": "N to 1 Si; Si to 1 Ni; Cl to 1 Si"}}, "at_the_top": {"bonds_to_the_slab_Å": {"N5–Si(s)": [1.88], "Si16–Ni(s)": [2.14], "Si16–Si(s)": [2.93], "Cl18–Si(s)": [2.26]}, "own_bonds_Å": {"C1–N5": 1.47, "N5–C6": 1.34, "C6–C7": 1.5, "C6–N11": 1.35, "N11–C12": 1.47, "N11–Si16": 1.85, "Si16–Cl17": 2.11}, "bader_charge_e": -0.63, "bader_charges_e": {"C1": 0.3, "N5": -1.38, "C6": 1.01, "C7": 0.01, "N11": -1.4, "C12": 0.31, "Si16": 1.62, "Cl17": -0.74, "Cl18": -0.69}, "work_function_eV": {"clean": 4.92, "with_it": 3.75}, "d_band_centre_of_the_bonded_atoms_when_clean_eV": -2.02, "largest_move_of_a_slab_atom_Å": 0.19, "wavenumbers_cm-1": "90i 40 66 67 78 97 102 107 125 137 165 185 204 229 244 252 283 327 373 436 450 492 525 540 647 831 959 998 1024 1082 1094 1109 1135 1149 1344 1360 1381 1407 1414 1432 1438 1443 1453 1461 1494 2917 2936 2937 2991 3022 3023 3028 3050 3082", "structure_Å": "C1 0.00 0.00 2.31; H2 -0.78 -0.20 1.56; H3 -0.35 -0.41 3.27; H4 0.12 1.09 2.40; N5 1.25 -0.66 1.89; C6 2.29 -0.65 2.73; C7 2.27 0.26 3.91; H8 1.29 0.24 4.40; H9 3.03 -0.01 4.65; H10 2.44 1.30 3.58; N11 3.36 -1.44 2.49; C12 4.63 -1.10 3.16; H13 4.72 -1.58 4.14; H14 4.73 -0.01 3.25; H15 5.46 -1.45 2.52; Si16 3.07 -3.10 1.74; Cl17 2.68 -4.20 3.50; Cl18 5.64 -3.98 1.99; Si(s) 1.47 -1.03 0.06; Si(s) 3.87 -1.63 -0.66; Ni(s) 2.11 -3.31 -0.16; Si(s) 6.65 -4.20 -0.02"}}, "run_times": ["a search for a fragment's poses with the learned potential PET-MAD (108 atoms): 724 s on 16 vCPUs (AMD EPYC).", "a search for a step's saddles with the learned potential PET-MAD (108 atoms): 769 s on 16 vCPUs (AMD EPYC).", "rev-vdW-DF2 search for a saddle and its ends in our DFT code, with the learned potential PET-MAD choosing the steps (108 atoms): 897 s on 16 vCPUs (AMD EPYC).", "rev-vdW-DF2 relaxation of a slab in our DFT code (90 atoms): 40 s on 16 vCPUs (AMD EPYC).", "rev-vdW-DF2 single point on a slab in our DFT code, with a search for lower electronic states, 3 runs (90 to 108 atoms): 27 to 285 s each on 16 vCPUs (AMD EPYC).", "r²SCAN+rVV10 single point on a slab in our DFT code, with a search for lower electronic states, 2 runs (90 to 108 atoms): 126 to 141 s each on 16 vCPUs (AMD EPYC).", "optB88-vdW single point on a slab in our DFT code, with a search for lower electronic states, 2 runs (90 to 108 atoms): 44 to 55 s each on 16 vCPUs (AMD EPYC).", "RPBE single point on a slab in our DFT code, with a search for lower electronic states, 2 runs (90 to 108 atoms): 29 to 41 s each on 16 vCPUs (AMD EPYC).", "searches for saddles and their ends with a learned potential, and not DFT (108 atoms): 31 s on one shared H100.", "rev-vdW-DF2 force constants of an adsorbate by finite differences in our DFT code, 3 runs (108 atoms): 559 to 924 s each on 16 vCPUs (AMD EPYC)."]}